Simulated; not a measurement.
{"formula": "Bi6Ti3WO18", "space_group": "P1", "property": "elastic stiffness", "method": {"name": "r²SCAN, from the stresses under strains of about 1% with the atoms relaxed, at 0 K", "program": "dft", "known_error": "In our tests of r²SCAN on semiconductors and insulators without moments, the bulk modulus was typically 6% from the measured one (167 crystals), and the shear modulus 4%, mostly too high (57)."}, "notes": ["The constants are the independent ones, in Voigt's notation, with x along a and y in the plane of a and b.", "The first three moduli are a polycrystal's, as Hill's means of Reuss's and Voigt's bounds, and they give the sound speeds and the Debye temperature. The hydrostatic bulk modulus is a single crystal's, in the limit of zero pressure. The minimum conductivity is Cahill's estimate of what vibrations alone would carry in the same solid fully disordered, at high temperature, and isn't the crystal's.", "An elastically stable crystal can still have unstable vibrations.", "The values leave out spin–orbit coupling."], "values": {"bulk_modulus_GPa": 72.4, "shear_modulus_GPa": 51.4, "young_modulus_GPa": 125, "poisson_ratio": 0.21, "elastically_stable": true, "elastic_constants_GPa": {"C11": 183, "C12": 10.8, "C13": 57.3, "C22": 152, "C23": 41.3, "C33": 104, "C44": 51.4, "C55": 65.0, "C66": 44.7, "C14": -4.5, "C15": 1.9, "C16": 2.7, "C24": -4.1, "C25": 1.8, "C26": -1.5, "C34": 0.8, "C35": -1.2, "C36": -0.9, "C45": 0.3, "C46": -0.7, "C56": -4.6}, "density_g_per_cm3": 8.44, "hydrostatic_bulk_modulus_GPa": 71.6, "bulk_modulus_bounds_GPa": [71.6, 73.1], "shear_modulus_bounds_GPa": [48.6, 54.2], "universal_anisotropy_index": 0.6, "bulk_over_shear_modulus": 1.41, "young_moduli_along_x_y_z_GPa": [149, 134, 76.5], "linear_compressibilities_along_x_y_z_per_TPa": [3.37, 4.76, 5.85], "longitudinal_sound_speed_km_per_s": 4.09, "transverse_sound_speed_km_per_s": 2.47, "mean_sound_speed_km_per_s": 2.73, "debye_temperature_K": 344, "minimum_lattice_thermal_conductivity_W_per_m_K": 0.9}, "structure": {"cell": {"a": 5.373, "b": 5.421, "c": 12.895, "alpha": 89.83, "beta": 78.21, "gamma": 90}, "sites": [["Bi", "1a", 0, 0, 0], ["Bi", "1a", 0.0567, 0.4991, 0.7978], ["Bi", "1a", 0.3122, 0.501, 0.387], ["Bi", "1a", 0.4601, 0.4882, 1.0023], ["Bi", "1a", 0.5986, -0.0168, 0.7968], ["Bi", "1a", 0.7931, 0.9954, 0.3849], ["Ti", "1a", 0.3756, 0.0513, 0.2213], ["Ti", "1a", 0.705, 0.5384, 0.5743], ["Ti", "1a", 0.8837, 0.5477, 0.222], ["W", "1a", 0.2075, 0.0495, 0.575], ["O", "1a", 0.0083, 0.8006, 0.5386], ["O", "1a", 0.0698, 0.0593, 0.7163], ["O", "1a", 0.0792, 0.287, 0.267], ["O", "1a", 0.1332, 0.7889, 0.2675], ["O", "1a", 0.2731, 0.2633, 0.9012], ["O", "1a", 0.2907, 0.7648, 0.9002], ["O", "1a", 0.3545, 0.0924, 0.4117], ["O", "1a", 0.3978, 0.0603, 0.0836], ["O", "1a", 0.4063, 0.3552, 0.5812], ["O", "1a", 0.4865, 0.8639, 0.5806], ["O", "1a", 0.5734, 0.3615, 0.239], ["O", "1a", 0.6662, 0.8619, 0.2383], ["O", "1a", 0.699, 0.5808, 0.7154], ["O", "1a", 0.7143, 0.5926, 0.411], ["O", "1a", 0.7762, 0.2651, 0.8999], ["O", "1a", 0.7934, 0.7679, 0.9001], ["O", "1a", 0.946, 0.2905, 0.5419], ["O", "1a", 0.9983, 0.5491, 0.0844]], "relaxed_in": "r²SCAN", "starting_structure": "a calculated one from the Materials Project"}, "ground_state": {"method": "r²SCAN", "program": "dft", "energy_above_hull_meV_per_atom": 0, "magnetic_order": "none"}, "notes_on_the_results": {"notes": ["The remaining notes are on the crystal's structure and ground state.", "Without spin–orbit coupling, a wide gap in r²SCAN of an oxide of Bi is typically within about 10% of the measured edge of absorption."]}, "run_times": {"this_property": ["r²SCAN relaxation in a fixed cell for the elastic constants, 5 runs (28 atoms, 60 k-points): from 60 s (4 steps) to 2.4 min (10 steps) on 16 vCPUs, summing to 8.7 min.", "r²SCAN relaxation in a fixed cell for the elastic constants, 2 runs (28 atoms, 60 k-points): 7 s (8 steps) and 8 s (9 steps) on one H100 GPU.", "r²SCAN relaxation in a fixed cell for the elastic constants, 6 runs (28 atoms, 60 k-points): from 4.2 min to 12 min (both of those: 8 steps) on 4 vCPUs (Intel Xeon), summing to 52 min.", "Together these used 5.8 vCPU-hours and 15 s of an H100."]}}